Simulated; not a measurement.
{"formula": "Ta5B6", "space_group": "Cmmm", "property": "orbital make-up of the electronic states", "method": {"name": "r²SCAN, with Löwdin's projections of the states", "program": "our DFT code", "known_error": "In our tests on 61 crystals, our DFT code and VASP agreed within 0.05 eV on a centre and 1 point on a share nine times in ten, but another choice of orbitals often changes a share by 10 to 60% of itself, and typically moves a centre by 0.1 eV, or by 0.3 for an early metal's d and 0.7 for a metal's p."}, "notes": ["Our DFT code projects the states on free atoms' orbitals, made orthogonal by Löwdin's method, and our own script averages over energy, so counts and shares are approximate.", "A shell's centre is the mean energy of the middle 80% of its filled states, over all its element's atoms, and its marks are the means around their 10% and 90% points. Its count includes its share of the bonds, so a formally empty shell has one too.", "Energies are from the Fermi level, and states are counted down to −17 eV. A shell may have gaps between its marks, so its centre is a mean and needn't be a level. Weight in a distant band can pull a mark far out, and the centre too.", "Densities of states are of both spins, and are converged to about 5%, except beside narrow peaks and in dips. Those at the Fermi level are averaged over about 0.1 eV, so beside a steep edge they take in its tail.", "The rest of the states lies in shells that aren't named, such as most elements' outer s, or in no orbital, as between the atoms. Most metals' empty p shells aren't projected on, so their neighbours' counts and shares take in part of that weight.", "These states are calculated without spin–orbit coupling, which would split Ta 5d."], "structure": {"cell": {"a": 3.144, "b": 22.656, "c": 3.286}, "sites": [["Ta", "2a", 0, 0, 0], ["Ta", "4i", 0, 0.3857, 0], ["Ta", "4j", 0, 0.1944, 0.5], ["B", "4i", 0, 0.2733, 0], ["B", "4j", 0, 0.0825, 0.5], ["B", "4j", 0, 0.4604, 0.5]], "relaxed_in": "r²SCAN", "starting_structure": "a measured one from the Crystallography Open Database"}, "values": {"filled_shells": {"Ta 5d": {"electrons_per_atom": 3.9, "centre_eV": -3.91, "lower_mark_eV": -8.5, "upper_mark_eV": -1.2}, "B 2p": {"electrons_per_atom": 2.5, "centre_eV": -5.57, "lower_mark_eV": -10.1, "upper_mark_eV": -2.8}}, "states_at_the_fermi_level_per_eV_per_atom": 0.23, "mean_states_per_eV_per_atom_in_ranges_from_the_fermi_level": {"−1.5 to 0 eV": 0.18, "−0.3 to 0 eV": 0.21, "0 to 0.3 eV": 0.28, "0 to 1.5 eV": 0.32}, "shares_at_the_fermi_level_percent": {"Ta 5d": 82, "B 2p": 15, "the rest": 4}, "states_at_the_fermi_level_per_eV_per_atom_of_its_element": {"Ta 5d": 0.41, "B 2p": 0.062}}, "ground_state": {"method": "r²SCAN", "program": "our DFT code", "energy_above_hull_meV_per_atom": 0, "magnetic_order": "none"}, "notes_on_the_results": {"notes": ["Within 1.5 eV of the Fermi level the density of states, per eV and atom and averaged over about 0.1 eV, is highest (0.36) at +1.40 eV. Within 1.5 eV of the Fermi level it is lowest (0.13) at −0.85 eV."]}, "run_times": {"this_property": ["Our DFT code, r²SCAN single point with density of states (11 atoms, 11×11×11 k-mesh, 8,820-point k-mesh for the density of states): 27 s on 16 vCPUs (AMD EPYC)."]}}